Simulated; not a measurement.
{"formula": "Ga4SbAs3", "space_group": "P-43m", "property": "band gap under pressure", "method": {"name": "r²SCAN+rVV10, from cells of slightly less and more volume with the shape and atoms relaxed, at 0 K", "program": "dft", "known_error": "In our tests of r²SCAN on nine mostly stiff crystals without moments, the gap's dE/d ln V was on average 1.0 eV from the measured one and its dE/dP 7 meV per GPa, though a soft crystal's error per GPa can be many times that."}, "notes": ["The remaining notes are on the crystal's structure and ground state.", "The ground state's two gaps alone don't show whether spin–orbit coupling has inverted the bands.", "With spin–orbit coupling a gap in r²SCAN+rVV10 is usually too narrow, unless the bands are inverted, so it needn't be nearer the real one than the gap without."], "caution": "Some of these results are doubtful; see the notes after them.", "values": {"gap_slope_with_pressure_meV_per_GPa": null, "gap_slope_with_log_volume_eV": null, "least_direct_gap_slope_with_log_volume_eV": null, "hydrostatic_bulk_modulus_GPa": 68.9}, "structure": {"cell": {"a": 5.764}, "sites": [["Ga", "4e", 0.2584, 0.2584, 0.2584], ["Sb", "1a", 0, 0, 0], ["As", "3c", 0, 0.5, 0.5]], "relaxed_in": "r²SCAN+rVV10", "starting_structure": "an ordered model of a disordered alloy, made by putting other elements into a structure from the Materials Project or the Crystallography Open Database and relaxing it with the learned potential PET-OMat"}, "ground_state": {"method": "r²SCAN+rVV10", "program": "dft", "energy_above_hull_meV_per_atom": 29, "band_gap_eV": 0.46, "band_gap_with_spin_orbit_eV": 0.32, "magnetic_order": "none"}, "notes_on_the_results": {"notes": ["With 2% less and more volume (steps of 0.02 in ln V), and the shape and atoms relaxed, the pressure changes by +1.44 and −1.31 GPa, which is a bulk modulus of 68.9 GPa.", "The r²SCAN+rVV10 gap changes by +81 meV when squeezed and by −92 meV when stretched. Those make no single slope. The squeezed side alone gives a dE/d ln V of −4.03 eV and the stretched side −4.62, and neither counts as a result.", "The least direct gap changes by +81 meV when squeezed and by −92 meV when stretched. Those make no single slope. The squeezed side alone gives a dE/d ln V of −4.03 eV and the stretched side −4.62, and neither counts as a result.", "Spin–orbit coupling may invert the bands, and these values, which leave it out, could then be far off.", "The remaining notes are on the crystal's structure and ground state.", "In r²SCAN+rVV10, a gap as narrow as this crystal's is often half the real one, or less."]}, "run_times": {"this_property": ["r²SCAN+rVV10 relaxation in a fixed cell, 3 runs (8 atoms, 256 k-points): from 13 s (1 step) to 24 s (3 steps) on 4 vCPUs (Intel Xeon), summing to 56 s.", "r²SCAN+rVV10 single point with band energies, 3 runs (8 atoms, bands at 26 k-points): from 7 s (128 k-points) to 9 s (108 k-points) on 4 vCPUs (AMD EPYC), summing to 23 s.", "Together these used 5.3 vCPU-minutes."]}}